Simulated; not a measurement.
{"material": "amorphous Si₈₈Zr₁₂ oxynitride with 72% N", "family": "silicate glasses and oxynitrides", "design": {"base": "Si", "second": "Zr", "second_percent": 12, "third": null, "third_percent": 0, "fourth": null, "fourth_percent": 0, "nitrogen": 72}, "nominal_atomic_percent": {"N": 42.86, "O": 16.67, "Si": 35.62, "Zr": 4.86}, "method": "One cell of this glass, which learned potentials quenched from the melt and DFT then relaxed. One cell's values scatter about the glass's. Springs kept the hot anions from pairing. So fast a quench leaves more disorder than a real glass has, and the composition may really crystallise or unmix. VASP then calculated the cells in r²SCAN+rVV10 at one k-point, without spin. A cell counts as relaxed if no force is over 0.15 eV/Å. A learned potential proposes how the ions follow a strain or a field, and directions in which it slides are pinned. That can leave one cell's modulus a fifth too high. The moduli are Voigt's averages, an upper bound. Neighbours are counted within 1.32 times the cation's usual distance to its three nearest anions, and their means are over the cations. The mean bond length averages each kind of bond's median. The formation energy is from the elements' crystals and molecules, whose runs had their own cutoff and k-meshes, with no correction. The electrons' responses are plain r²SCAN's. The spectrum is of independent electrons on a finer mesh, with the empty bands raised by HSE06's shift. Tauc's line is fitted where α is 30,000 to 200,000 per cm, and no gap is given where it ends well below the cells' lowest transitions. The index is at 633 nm, from ε∞ in a finite field, with that spectrum's dispersion.", "check_against_measurements": {"summary": "Against measurements on dense films and bulk glasses of oxides and oxynitrides, this method's mean error, and its root-mean-square error in a change, were: density 1% low and 5% (45 cases); Young's modulus 18% low and 21% (29 cases); index 1% high and 3% (34 cases); dielectric constant κ 3% low and 37% (76 cases); Tauc gap 13% low and 23% (31 cases, and 1 with no value). Over amorphous materials of all sorts, they were 1% high and 2% for 50 bond lengths, and 1% high and 13% for 53 coordination numbers. No formation energy or thermal conductivity was compared.", "properties": {"density": {"bar": "met", "least_change_taken_as_resolved": "12%"}, "Young's modulus": {"bar": "missed, with an error in a change of 21% (23% among films), against a bar of 11% and 64% for predicting no change", "least_change_taken_as_resolved": "26%"}, "refractive index": {"bar": "missed, with an error in a change of 4.1% among films, against a bar of 3.5% and 19% for predicting no change", "least_change_taken_as_resolved": "7%"}, "dielectric constant κ": {"bar": "missed, with an error in a change of 37% (45% among films), against a bar of 15% and 90% for predicting no change", "least_change_taken_as_resolved": "45%"}, "Tauc gap": {"bar": "missed, with an error in a change of 23%, against a bar of 9% and 39% for predicting no change", "least_change_taken_as_resolved": "26%"}, "mean bond length": {"bar": "missed, with an error in a change of 2.7% among films, against a bar of 2% and 22% for predicting no change", "least_change_taken_as_resolved": "4%"}, "mean coordination number": {"bar": "missed, with an error in a change of 13% (15% among films), against a bar of 10% and 69% for predicting no change", "least_change_taken_as_resolved": "17%"}}}, "atoms_in_the_cell": {"N": 42, "O": 17, "Si": 35, "Zr": 5}, "density_g_per_cm3": 3.339, "youngs_modulus_gpa": 195.923, "mean_coordination": 4.25, "mean_bond_length_angstrom": 1.8, "formation_energy_ev_per_atom": -1.601, "bulk_modulus_gpa": 136.559, "shear_modulus_gpa": 77.693, "failures": [], "structure_from_the_learned_potential": {"cubic_cell_side_angstrom": 10.454, "positions_angstrom": {"N": [[9.377, 6.067, 5.468], [6.45, 0.719, 4.562], [5.891, 9.978, 0.14], [10.099, 2.698, 1.778], [4.579, 1.101, 6.77], [9.95, 1.316, 9.664], [8.047, 0.586, 1.531], [4.118, 2.574, 9.879], [7.592, 3.183, 2.906], [7.397, 4.06, 6.045], [9.356, 1.268, 3.779], [3.191, 4.7, 8.442], [9.698, 7.657, 7.708], [8.418, 3.617, 8.631], [3.571, 9.067, 5.366], [4.224, 6.966, 3.736], [1.116, 5.455, 7.359], [2.522, 2.961, 6.531], [9.395, 8.431, 2.616], [4.021, 2.074, 4.182], [10.074, 2.424, 6.687], [6.617, 6.722, 5.976], [7.168, 1.671, 7.014], [0.845, 9.057, 9.524], [3.538, 8.196, 0.491], [6.243, 8.487, 3.932], [1.964, 0.685, 5.836], [5.374, 1.653, 1.843], [9.466, 5.593, 2.555], [8.632, 9.365, 9.889], [5.913, 9.33, 7.027], [3.203, 9.307, 8.311], [7.436, 4.952, 0.675], [2.593, 2.34, 1.771], [1.449, 2.657, 4.223], [4.366, 9.915, 2.756], [9.409, 6.815, 10.442], [1.134, 7.472, 1.755], [7.065, 5.669, 3.741], [6.027, 4.102, 8.699], [3.104, 4.683, 2.957], [6.945, 7.398, 8.983]], "O": [[9.793, 3.843, 4.324], [0.584, 3.652, 9.036], [2.018, 6.759, 9.538], [1.296, 5.981, 4.356], [3.417, 5.371, 5.707], [0.223, 10.319, 1.317], [4.594, 7.302, 7.44], [1.673, 4.732, 0.297], [4.428, 5.216, 0.229], [7.023, 2.218, 10.325], [1.771, 1.213, 8.888], [1.503, 9.625, 3.527], [7.043, 7.665, 0.941], [10.221, 10.3, 7.456], [8.714, 9.298, 5.582], [3.49, 0.352, 0.356], [0.853, 8.601, 5.808]], "Si": [[3.936, 1.881, 0.925], [9.815, 8.138, 9.404], [9.936, 6.991, 1.688], [10.291, 6.336, 6.843], [2.841, 3.037, 3.286], [7.262, 3.764, 9.892], [2.477, 8.355, 9.566], [7.014, 8.758, 10.136], [9.821, 2.739, 8.339], [6.541, 1.0, 0.792], [6.225, 7.596, 7.387], [9.921, 8.995, 6.579], [10.23, 5.422, 4.092], [4.186, 8.834, 7.003], [4.339, 9.555, 1.036], [2.988, 5.787, 4.203], [4.515, 8.688, 3.935], [7.831, 4.796, 2.447], [7.686, 5.557, 5.406], [0.549, 0.153, 8.827], [2.624, 4.608, 6.879], [1.1, 2.193, 5.92], [5.119, 0.989, 3.426], [0.57, 9.012, 2.338], [4.465, 4.194, 9.411], [6.126, 0.49, 6.361], [7.664, 6.502, 10.394], [0.015, 2.563, 3.458], [9.322, 0.159, 0.397], [7.074, 3.327, 7.52], [8.598, 1.993, 2.35], [1.661, 5.154, 9.097], [1.942, 9.625, 5.102], [5.998, 6.852, 4.287], [3.418, 1.704, 5.744]], "Zr": [[8.027, 9.539, 3.73], [3.717, 0.899, 8.622], [8.082, 2.304, 5.179], [1.092, 2.632, 0.37], [2.952, 6.17, 1.207]]}}, "structure_relaxed_by_dft": {"cubic_cell_side_angstrom": 10.457, "positions_angstrom": {"N": [[9.377, 6.066, 5.468], [6.445, 0.711, 4.564], [5.895, 9.976, 0.135], [10.103, 2.687, 1.78], [4.59, 1.093, 6.781], [9.942, 1.323, 9.668], [8.046, 0.576, 1.535], [4.118, 2.589, 9.89], [7.587, 3.179, 2.894], [7.399, 4.059, 6.044], [9.347, 1.267, 3.787], [3.193, 4.709, 8.451], [9.708, 7.659, 7.708], [8.421, 3.621, 8.63], [3.573, 9.071, 5.369], [4.21, 6.97, 3.717], [1.124, 5.459, 7.361], [2.536, 2.958, 6.548], [9.401, 8.429, 2.624], [4.023, 2.074, 4.184], [10.082, 2.432, 6.692], [6.61, 6.72, 5.967], [7.187, 1.664, 7.006], [0.845, 9.07, 9.527], [3.538, 8.199, 0.485], [6.236, 8.483, 3.925], [1.969, 0.692, 5.841], [5.379, 1.648, 1.842], [9.471, 5.586, 2.554], [8.633, 9.369, 9.889], [5.915, 9.324, 7.026], [3.207, 9.329, 8.321], [7.441, 4.947, 0.664], [2.581, 2.318, 1.778], [1.443, 2.671, 4.229], [4.363, 9.915, 2.75], [9.418, 6.82, 10.449], [1.138, 7.473, 1.767], [7.07, 5.67, 3.734], [6.027, 4.095, 8.701], [3.111, 4.68, 2.957], [6.956, 7.394, 8.975]], "O": [[9.78, 3.837, 4.33], [0.573, 3.672, 9.043], [2.004, 6.772, 9.544], [1.294, 5.97, 4.358], [3.42, 5.37, 5.707], [0.221, 10.32, 1.321], [4.59, 7.305, 7.448], [1.688, 4.737, 0.307], [4.442, 5.232, 0.233], [7.042, 2.216, 10.333], [1.762, 1.241, 8.907], [1.506, 9.632, 3.533], [7.032, 7.66, 0.933], [10.211, 10.305, 7.464], [8.717, 9.291, 5.572], [3.505, 0.359, 0.343], [0.855, 8.613, 5.816]], "Si": [[3.937, 1.892, 0.934], [9.819, 8.145, 9.407], [9.945, 6.988, 1.692], [10.292, 6.33, 6.847], [2.842, 3.03, 3.288], [7.268, 3.759, 9.889], [2.473, 8.368, 9.568], [7.017, 8.759, 10.128], [9.823, 2.741, 8.344], [6.543, 0.997, 0.789], [6.226, 7.593, 7.383], [9.919, 8.998, 6.584], [10.225, 5.418, 4.095], [4.187, 8.842, 7.012], [4.344, 9.557, 1.031], [2.984, 5.781, 4.203], [4.507, 8.691, 3.932], [7.833, 4.789, 2.437], [7.685, 5.559, 5.404], [0.549, 0.164, 8.829], [2.629, 4.613, 6.889], [1.108, 2.198, 5.934], [5.121, 0.988, 3.427], [0.572, 9.014, 2.346], [4.469, 4.206, 9.419], [6.135, 0.482, 6.36], [7.673, 6.498, 10.391], [0.014, 2.557, 3.461], [9.322, 0.16, 0.398], [7.074, 3.323, 7.52], [8.597, 1.989, 2.347], [1.662, 5.166, 9.104], [1.949, 9.632, 5.109], [5.993, 6.85, 4.275], [3.435, 1.705, 5.751]], "Zr": [[8.03, 9.532, 3.72], [3.701, 0.921, 8.623], [8.085, 2.312, 5.176], [1.09, 2.651, 0.372], [2.975, 6.185, 1.223]]}}, "run_times": ["melt and quench on the learned potential PET-MAD-S 1.6 (with VASP's single points, to correct its pressure), 6 runs (99 to 101 atoms): 5,635 to 5,895 s each on 4 vCPUs (AMD EPYC).", "r²SCAN+rVV10 relaxation in VASP, 6 runs (99 to 101 atoms): 230 to 672 s each on 16 vCPUs (AMD EPYC, Intel Xeon).", "r²SCAN response to a field in VASP, 4 runs (99 to 101 atoms): 938 to 2,316 s each on 16 vCPUs (AMD EPYC, Intel Xeon).", "r²SCAN+rVV10 force constants in VASP, 4 runs (99 to 101 atoms): 385 to 615 s each on 16 vCPUs (AMD EPYC, Intel Xeon).", "r²SCAN+rVV10 elastic constants in VASP, 6 runs (99 to 101 atoms): 625 to 1,372 s each on 16 vCPUs (AMD EPYC, Intel Xeon).", "HSE06 levels in VASP, 4 runs (99 to 101 atoms): 150 to 172 s each on 16 vCPUs (AMD EPYC).", "r²SCAN optical spectrum in VASP, 4 runs (99 to 101 atoms): 312 to 1,269 s each on 16 vCPUs (AMD EPYC, Intel Xeon)."]}